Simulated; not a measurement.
{"formula": "Ca2Ti3O8", "space_group": "C2/m", "property": "point defect", "of": {"defect": "interstitial O"}, "method": {"name": "HSE06 supercell at one k-point, with the atoms held where r²SCAN left them after a search in PBEsol, and corrected for its size", "program": "VASP 6.6.1, with our DFT code for the band gap and the permittivities, and pydefect 0.10.1 for the correction", "known_error": "This sort of defect wasn't checked systematically, but donors' levels deeper than 0.1 eV were 0.3 eV from measured ones on average, and anion vacancies' 0.5 eV."}, "notes": ["Charges from +4 to −2 were calculated, in a supercell of 78 atoms whose images lie 10.1 Å apart. There, at one mean-value k-point, away from Γ, VASP relaxed 22 defect structures with PBEsol, and then, with r²SCAN, the best at each charge that the defect held. A relaxation stops, often at its first step in the second functional, once it is predicted to gain under 4 meV more in the first or 8 meV in the second, and that gain is counted. One that runs out of steps may have up to 50 meV left. The size correction (after Kumagai and Oba) uses a static permittivity of 11 to 65 by axis.", "Each charge's spin was chosen at a k-point that splits degenerate levels, and in PBEsol unless another came close there, so a higher one may be the true one. Only its likeliest places were calculated, so a lower one may have been missed. Only the nearest neighbours are listed, so longer bonds may be left out.", "The remaining notes are on the crystal's structure and ground state.", "In a wide-gap oxide of Ti, V, Nb, Ta, Mo or W, the gap in r²SCAN is typically 0 to 15% below the measured edge of absorption, by our tests."], "caution": "Some of these results are doubtful; see the notes after them.", "values": {"host_band_gap_eV": 4.42, "stable_charges": [3, 2, 0, -2], "transition_levels": [{"charges": "+3/+2", "above_valence_band_eV": 0.82, "below_conduction_band_eV": 3.59}, {"charges": "+2/0", "above_valence_band_eV": 1.38, "below_conduction_band_eV": 3.04}, {"charges": "0/-2", "above_valence_band_eV": 2.53, "below_conduction_band_eV": 1.89}]}, "structure": {"cell": {"a": 11.134, "b": 6.07, "c": 5.05, "beta": 110.51}, "sites": [["Ca", "4i", 0.2747, 0, 0.8382], ["Ti", "2a", 0, 0, 0], ["Ti", "4h", 0, 0.2662, 0.5], ["O", "4i", 0.0994, 0, 0.4054], ["O", "4i", 0.3965, 0, 0.548], ["O", "8j", 0.1037, 0.2201, 0.8933]], "relaxed_in": "r²SCAN", "starting_structure": "a calculated one from the Materials Project"}, "ground_state": {"method": "r²SCAN", "program": "our DFT code", "energy_above_hull_meV_per_atom": 9, "magnetic_order": "none"}, "notes_on_the_results": {"notes": ["VASP then ran HSE06 on seven of the defect's structures and on the perfect cell, with the atoms held. Those are the states that were stable in r²SCAN or might become so, and the hybrid hasn't tested any other charge. The valence-band top is the perfect cell's highest level, moved by r²SCAN's step from its k-point to the true top, and the gap of 4.4 eV is HSE06's by our DFT code.", "As the Fermi level rises through the gap, the defect's charge goes from +3 to +2, then 0, then −2. (+3/+2) lies 0.82 eV above the valence-band top and 3.59 eV below the conduction-band bottom. (+2/0) lies 1.38 eV above the valence-band top and 3.04 eV below the conduction-band bottom. It takes more than one electron at once (negative U), and there the charge +1 lies 0.11 eV higher. (0/−2) lies 2.53 eV above the valence-band top and 1.89 eV below the conduction-band bottom. It takes more than one electron at once (negative U), and there the charge −1 lies 0.45 eV higher.", "Counting from the valence-band top, the study from r²SCAN's energies, in the same gap, has (+3/+2) at 0.73 eV; (+2/0) at 1.23 eV; (0/−2) at 2.38 eV.", "At a charge of −2, it has 2 Ti at 1.85 to 1.98 Å and 1 Ca at 2.36 Å, and one O atom has moved 1.2 Å away from it. At a charge of 0, it has 1 O at 1.49 Å, and one O atom has moved 0.9 Å away from it. At a charge of +2, it has 2 O at 1.47 to 1.49 Å. At a charge of +3, with one unpaired electron and 92% of the atoms' spin on three O, it has 2 O at 1.36 Å.", "At a charge of +1, HSE06 leaves a force of 1.6 eV/Å, net of any in the perfect cell, on an atom of a localised state that misses being stable by 0.11 eV, so that state might gain up to some tenths of an eV by relaxing.", "In the study in r²SCAN, the last hole at a charge of +3 is bound hardly more deeply, if at all, than one that traps itself in the perfect crystal, which gains 0.71 eV with its self-interaction avoided. So it may belong or pass to the host, and that charge may not be stable. In such a compound of Ti, HSE06's gap may be too wide as well as too narrow, and the levels' depths err with it."]}, "run_times": {"this_property": ["Our DFT code, r²SCAN single point (13 atoms, 60 k-points): 7 s on 4 vCPUs (Intel Xeon 6975P-C).", "Our DFT code, HSE06 single point with band energies (13 atoms, 32 k-points, bands at 7 k-points): 51 s on 16 vCPUs (AMD EPYC).", "Our DFT code, r²SCAN single point with band energies (13 atoms, 135 k-points, bands at 4 k-points): 11 s on 4 vCPUs (AMD EPYC).", "Our DFT code, r²SCAN DFPT Γ-point phonons, permittivity and Born charges with their ground state (13 atoms, 60 k-points, further k-points of its own for the field's response): 38 s on 4 vCPUs (AMD EPYC 9R45).", "pydefect, finite-size charge corrections, 36 runs: 2 to 8 s each on 4 vCPUs, summing to 1.7 min.", "Its runs, timed or not, include those on the perfect crystal, and the semilocal search for the defect's structures."]}}